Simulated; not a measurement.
{"formula": "In2Te3", "space_group": "Imm2", "property": "the electronic and static permittivities, Born charges and optical vibrations at Γ", "method": {"name": "the dielectric response, starting from the crystal as relaxed in B3LYP", "program": "our DFT code", "as_run": ["Our DFT code calculated the response to a field and the vibrations at Γ by perturbation theory in B3LYP, for the relaxed crystal. The force constants come from a coarser k-mesh than usual, and are corrected by the change that r²SCAN shows between the two."], "in_general": "Perturbation theory gives the electronic permittivity and, except in most magnets, the Born charges. Where it can't take the ground state's functional, another stands in. Harmonic vibrations give the ions' part. Against measurements, r²SCAN's electronic permittivity was typically 5% off (HSE06's 2%), at worst 31% high or 66% low, and the top frequency 3%. Across 120 crystals, r²SCAN's static permittivity was typically 4% off below 20, and 21% above. Our DFT code gives the electrons' response and force constants. A repeat uses VASP. Our own scripts take slopes where runs give only forces or Berry phases, impose symmetry and sum rules, find the modes, and apply Gonze and Lee's formulas.", "caveats": ["The real crystal is zinc blende with a third of its In sites empty, at random or in a large superstructure. This is a small ordered model of it, in Imm2."]}, "notes": ["Our DFT code calculated the response to a field and the vibrations at Γ by perturbation theory in B3LYP, for the relaxed crystal. The force constants come from a coarser k-mesh than usual, and are corrected by the change that r²SCAN shows between the two."], "caution": "Some of these results are doubtful; see the notes after them.", "structure": {"cell": {"a": 4.525, "b": 13.703, "c": 6.579}, "sites": [["In", "4d", 0, 0.1606, 0], ["Te", "2a", 0, 0, 0.2544], ["Te", "4d", 0, 0.3409, 0.2245]], "relaxed_in": "B3LYP", "starting_structure": "a calculated one from the Materials Project"}, "values": {"electronic_permittivity": null, "static_permittivity": null, "refractive_index": null, "birefringence": null, "lowest_optical_vibration_at_Γ_in_cm⁻¹": null, "highest_vibration_at_Γ_without_the_longitudinal_shift_in_cm⁻¹": null, "highest_vibration_at_Γ_with_the_longitudinal_shift_in_cm⁻¹": null}, "notes_on_the_results": {"notes": ["This tool's values are printed only as calculated, and are too unsure to count as results. The response to a field didn't converge with the k-points of our usual mesh, and no finer one was run.", "Electronic permittivity ε∞, with the ions held: 7.46 along a, 7.58 along b and 7.02 along c, with a mean of 7.35. Well below the gap and above the vibrations, the mean gives a refractive index of 2.712, and the birefringence is 0.103.", "Born charges in e, as means over directions: In +2.88 (principal values +2.59, +2.96 and +3.08), Te1 −1.59 (principal values −2.56, −1.42 and −0.81), Te2 −2.08 (principal values −2.68, −2.54 and −1.03). For a shift and a field along c they are +2.61, −1.42 and −1.90.", "Static permittivity, with the ions free and the cell held: 14.2 along a, 10.2 along b and 9.94 along c, with a mean of 11.4. Of the 4.08 that the ions add to the mean, 1.35 comes from the vibration at 128 cm⁻¹ (kinetic energy 52% In and 48% Te), 0.89 from that at 28 cm⁻¹ (89% Te and 11% In) and 0.59 from that at 149 cm⁻¹ (56% Te and 44% In). The polar vibrations' mean frequency, weighted by what each adds and taken over inverse squares, is 55 cm⁻¹.", "Optical vibrations at Γ, without the longitudinal shift, in cm⁻¹: 28*, 49, 64*, 72*, 85*, 126*, 128*, 129, 149*, 149*, 174*, 177*. Those marked * are infrared-active. The lowest one's kinetic energy is 89% Te and 11% In, and the highest one's 64% In and 36% Te. With the field that a long polar wave brings, the highest frequency in any direction is 192 cm⁻¹, and that vibration's kinetic energy is 56% In and 44% Te."], "on_the_method": {"caveats": ["This tool's values are printed only as calculated, and are too unsure to count as results."]}}, "run_times": {"this_calculation": ["Our DFT code, B3LYP DFPT Γ-point phonons with their ground state (5 atoms, 48 k-points): 15 min on 16 vCPUs (Intel Xeon).", "Our DFT code, r²SCAN DFPT Γ-point phonons with their ground state (5 atoms, 48 k-points): 1.8 min on 4 vCPUs (AMD EPYC).", "Our DFT code, r²SCAN DFPT Γ-point phonons with their ground state (5 atoms, 192 k-points): 91 s on 16 vCPUs (AMD EPYC).", "Our DFT code, B3LYP single point (5 atoms, 48 k-points): 1.7 min on 16 vCPUs (Intel Xeon).", "Our DFT code, B3LYP DFPT permittivity and Born charges with their ground state (5 atoms, 48 k-points): 7.0 min on 16 vCPUs (AMD EPYC).", "Together these used 6.8 vCPU-hours."]}}